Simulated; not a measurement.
{"formula": "NiTe2", "space_group": "P-3m1", "property": "relaxed structure and ground state", "method": {"name": "PBE0", "program": "dft", "in_general": "The crystal is relaxed with density functional theory in a plane-wave PAW code, using PBE0, a hybrid functional with a quarter of exact exchange, with spin. DFT starts from a learned potential's guess (PET-MAD or PET-OMat) where that lies near the starting structure, and from the starting structure too where the guess goes far. A few collinear magnetic orders are tried wherever a moment survives, and the relaxation keeps the starting symmetry unless such an order lowers it. All this is at 0 K, for perfectly ordered crystals, without zero-point energy, spin–orbit coupling, a Hubbard U or long-range dispersion forces. Here r²SCAN relaxes each crystal first and searches its magnetic orders. PBE0 then relaxes it again on a coarser k-mesh, and its energy is corrected to the usual mesh by the change that r²SCAN shows between the two. In HSE06, where we tested it, that leaves an error of about 2 meV per atom in an insulator, and up to 20 in a metal. Where both functionals give a crystal no moments and a gap of over 0.15 eV, and r²SCAN shows that the coarser mesh displaces its structure, that is corrected in the same way.", "caveats": ["Elemental Ni's magnetic order and energy are in doubt, since its d orbitals have several states. In our tests in HSE06, a ferromagnet of lower symmetry lay 0.05 eV per atom below the cubic one that was compared."]}, "notes": ["PBE0 began from r²SCAN's result, and ran on a coarser k-mesh. Its energy is corrected to the usual mesh by the change that r²SCAN shows between the two, which in a metal leaves it uncertain by 5 to 20 meV per atom.", "Elemental Ni's magnetic order and energy are in doubt, since its d orbitals have several states. In our tests in HSE06, a ferromagnet of lower symmetry lay 0.05 eV per atom below the cubic one that was compared."], "values": {"volume_Å3_per_atom": 23.01, "density_g_per_cm3": 7.55, "formation_energy_eV_per_atom": -0.279, "band_gap_eV": 0.0, "magnetic_order": "ferromagnetic", "net_spin_moment_μB_per_formula_unit": 0.34, "largest_atomic_spin_moment_μB": 0.67}, "structure": {"cell": {"a": 3.864, "c": 5.338}, "sites": [["Ni", "1a", 0, 0, 0], ["Te", "2d", "1/3", "2/3", 0.2444]], "relaxed_in": "PBE0", "starting_structure": "a measured one from the Crystallography Open Database", "before_relaxation": {"space_group": "P-3m1", "cell": {"a": 3.869, "c": 5.308}, "sites": [["Ni", "1a", 0, 0, 0], ["Te", "2d", "1/3", "2/3", 0.25]]}}, "measured": ["Measured at an unlisted temperature: a = 3.869 Å and c = 5.308 Å (Tengner, Zeitschrift für anorganische und allgemeine Chemie 239, 126, 1938; COD 1539163). Cells that old were often given in kX units, and so may be 0.2% too short. The relaxed volume is 0.3% larger. In the measured cell, the relaxed fractional coordinates put every atom within 0.03 Å of its measured place."], "notes_on_the_results": {"notes": ["Relaxed NiTe₂: space group P-3m1, 3 atoms in the primitive cell, 23.01 Å³ per atom, 7.55 g/cm³", "Neighbours: Ni has 6 Te at 2.58 Å [NiTe₆ octahedron, angles 83 to 97°]. Te has 3 Ni at 2.58 Å. The shortest Ni–Ni distance is 3.86 Å.", "The strongest bonds, judged by their lengths, form layers, and the shortest contact between those is Te–Te at 3.52 Å.", "Formation energy: −0.279 eV per atom, from fcc Ni (space group Fm-3m, antiferromagnetic in the lowest state that our search found in PBE0, unlike the real metal) and trigonal Te (space group P3_121).", "Magnetism: ferromagnetic, with a net moment of 0.34 μB per formula unit (μ₀M = 0.057 T). The moments within atomic spheres, whose radii are about 0.4 of each atom's shortest bond and so grow with it, are Ni 0.67, Te −0.09 μB. r²SCAN gives smaller moments or none. These came from a start with parallel high spins in PBE0, which ended 37 meV per atom below its run from r²SCAN's state, before any atom moved. Opposed spins of that size weren't tried, so they may lie lower.", "The d or f electrons can settle in several states. Started from orbitals that a U had ordered, they end 37 meV per atom lower than from the usual start, before PBE0 moves any atom, and that state is given. The U itself isn't in the result.", "r²SCAN had relaxed the crystal to 23.39 Å³ per atom.", "Band gap (PBE0): none, so it is a metal."]}, "run_times": {"this_calculation": ["r²SCAN single point, 13 runs: from 4 s (3 atoms, 576 k-points, light settings) to 28 s (3 atoms, 3,757 k-points, spin-polarised) on 4 vCPUs, summing to 2.2 min.", "r²SCAN relaxation (3 atoms, 700 k-points, 7 steps): 10 s on 4 vCPUs (AMD EPYC).", "r²SCAN relaxation, 3 runs (3 atoms, 3,468 k-points, 6 steps): from 10 s to 42 s (spin-polarised) on 16 vCPUs, summing to 83 s.", "r²SCAN+U single point, 18 runs: from 4 s (3 atoms, 100 k-points, spin-polarised, light settings) to 24 s (3 atoms, 3,468 k-points, spin-polarised) on 4 vCPUs (AMD EPYC), summing to 3.0 min.", "r²SCAN+U single point, 4 runs (spin-polarised): from 9 s (12 atoms, 144 k-points, light settings) to 19 s (6 atoms, 1,800 k-points) on 16 vCPUs (AMD EPYC), summing to 46 s.", "r²SCAN+U search for the lowest filling of the orbitals (3 atoms, 36 k-points, spin-polarised, light settings): 11 s on 4 vCPUs (AMD EPYC).", "PBE0 single point, 4 runs (3 atoms, 384 k-points): from 27 s to 2.7 min (spin-polarised) on 16 vCPUs (AMD EPYC), summing to 6.1 min.", "PBEsol+U single point (3 atoms, 36 k-points, spin-polarised): 4 s on 4 vCPUs (AMD EPYC).", "PBE0 relaxation (3 atoms, 384 k-points, spin-polarised, 6 steps): 13 min on 16 vCPUs (Intel Xeon).", "Together these used 5.9 vCPU-hours."]}}